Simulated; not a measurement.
{"formula": "Fe5CoRh2", "space_group": "I4/mmm", "property": "orbital make-up of the electronic states", "method": {"name": "r²SCAN, with Löwdin's projections of the states", "program": "our DFT code", "known_error": "In our tests on 61 crystals, our DFT code and VASP agreed within 0.05 eV on a centre and 1 point on a share nine times in ten, but another choice of orbitals often changes a share by 10 to 60% of itself, and typically moves a centre by 0.1 eV, or by 0.3 for an early metal's d and 0.7 for a metal's p."}, "notes": ["Our DFT code projects the states on free atoms' orbitals, made orthogonal by Löwdin's method, and our own script averages over energy, so counts and shares are approximate.", "A shell's centre is the mean energy of the middle 80% of its filled states, over all its element's atoms, and its marks are the means around their 10% and 90% points. Its count includes its share of the bonds, so a formally empty shell has one too.", "Energies are from the Fermi level, and states are counted down to −12 eV. A shell may have gaps between its marks, so its centre is a mean and needn't be a level. Weight in a distant band can pull a mark far out, and the centre too.", "Densities of states are of both spins, and are converged to about 5%, except beside narrow peaks and in dips. Those at the Fermi level are averaged over about 0.1 eV, so beside a steep edge they take in its tail.", "The rest of the states lies in shells that aren't named, such as most elements' outer s, or in no orbital, as between the atoms. Most metals' empty p shells aren't projected on, so their neighbours' counts and shares take in part of that weight.", "The remaining notes are on the crystal's structure and ground state.", "r²SCAN puts the magnetic metals Cr, Fe and Co too low in energy beside many of their compounds, so one that has been made can seem unstable, most of all where that element is among its competing phases.", "r²SCAN can give a metal moments that are too large, or that the real one lacks, and can choose the wrong order."], "caution": "The crystal's structure or ground state is in some doubt; see the notes after the results.", "values": {"filled_shells": {"Fe 3d": {"electrons_per_atom": 6.6, "centre_eV": -3.28, "lower_mark_eV": -5.4, "upper_mark_eV": -1.2}, "Co 3d": {"electrons_per_atom": 7.8, "centre_eV": -2.87, "lower_mark_eV": -4.9, "upper_mark_eV": -1.5}, "Rh 4d": {"electrons_per_atom": 8.4, "centre_eV": -3.21, "lower_mark_eV": -5.5, "upper_mark_eV": -1.3}}, "states_at_the_fermi_level_per_eV_per_atom": 0.21, "mean_states_per_eV_per_atom_in_ranges_from_the_fermi_level": {"−1.5 to 0 eV": 0.73, "−0.3 to 0 eV": 0.15, "0 to 0.3 eV": 0.47, "0 to 1.5 eV": 0.98}, "shares_at_the_fermi_level_percent": {"Fe 3d": 53, "Rh 4d": 14, "Co 3d": 4, "the rest": 29}, "states_at_the_fermi_level_per_eV_per_atom_of_its_element": {"Fe 3d": 0.18, "Co 3d": 0.07, "Rh 4d": 0.11}}, "structure": {"cell": {"a": 4.124, "c": 11.74}, "sites": [["Fe", "2a", 0, 0, 0], ["Fe", "8g", 0, 0.5, 0.1186], ["Co", "2b", 0, 0, 0.5], ["Rh", "4e", 0, 0, 0.2507]], "relaxed_in": "r²SCAN", "starting_structure": "a calculated one from the Alexandria database"}, "ground_state": {"method": "r²SCAN", "program": "our DFT code", "energy_above_hull_meV_per_atom": 2, "magnetic_order": "ferromagnetic"}, "repeats": [{"of": "the analysis of the shells", "report": ["Our own script projected VASP's r²SCAN states of our DFT code's structure on free atoms' orbitals, made orthogonal by Löwdin's method, so counts and shares are approximate.", "Filled states per atom, of the shells that this analysis covers, with their centre, and in brackets their mean energies around the 10% and the 90% mark: Fe 3d, 6.6 electrons at −3.27 eV (−5.35 to −1.24); Co 3d, 7.8 electrons at −2.87 eV (−4.95 to −1.49); Rh 4d, 8.4 electrons at −3.21 eV (−5.47 to −1.33).", "Energies are from the Fermi level, and states are counted down to −12 eV. A shell may have gaps between its marks, and a little weight in a distant band can pull either one far out."]}, {"of": "the analysis of the Fermi level", "report": ["Our own script projected VASP's r²SCAN states of our DFT code's structure on free atoms' orbitals, made orthogonal by Löwdin's method, so counts and shares are approximate.", "States at the Fermi level, per eV and per atom of each element: Fe 3d 0.172, Co 3d 0.069 and Rh 4d 0.111. So the states there are 53% Fe 3d, 4% Co 3d, 14% Rh 4d and 29% in other orbitals.", "All the states, of both spins, per eV and atom: 0.204 at the Fermi level. Below it they average 0.150 over 0.3 eV and 0.728 over 1.5 eV, and above it 0.461 and 0.966.", "Within 1.5 eV of the Fermi level, and averaged over about 0.1 eV, that density is highest (1.57) at the upper end of that range. It is lowest (0.15) at −0.15 eV."]}], "notes_on_the_results": {"notes": ["Within 1.5 eV of the Fermi level the density of states, per eV and atom and averaged over about 0.1 eV, is highest (1.55) at +1.45 eV. Within 1.5 eV of the Fermi level it is lowest (0.15) at −0.15 eV.", "The remaining notes are on the crystal's structure and ground state.", "The ground state leaves out spin–orbit coupling, which is strong on Rh, and can change or remove the moments, and with them the order and any gap."]}, "run_times": {"this_property": ["Our DFT code, r²SCAN single point with density of states (8 atoms, 9×9×9 k-mesh, 17×17×17 k-mesh for the density of states, spin-polarised): 41 s on 16 vCPUs (AMD EPYC)."]}}